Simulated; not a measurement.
{"formula": "Cs2Tl3Bi", "space_group": "C2/c", "property": "relaxed structure and formation energy", "method": {"name": "r²SCAN", "program": "our DFT code", "known_error": "On alloys and other crystals with few anions or none in our tests, it missed measured formation enthalpies by 0.05 eV per atom and volumes by 1.5% on average. Its competing phases and elements may have used any of our builds. Put on one zero, their energies agreed within 0.13 meV per atom in nine of ten, but about one magnetic run in fifty ended in another state."}, "notes": ["A learned potential took the relaxation's first steps, and DFT finished it. No distortion of lower symmetry was looked for, except any that an order of spins or orbitals brings, so the crystal may be unstable against one.", "The hull is built from a list of measured and predicted phases of these elements, in the same method. Most of those were relaxed by a learned potential and then loosely by DFT, which in a few left the potential's cell as it was.", "Without spin–orbit coupling, which lowers free atoms of Tl, Pb, Bi and Po, the cohesive energy is too high.", "The states at the Fermi level are averaged over about 0.1 eV.", "A label such as Tl1 counts that element's sites, in the structure's order.", "The formation energy is relative to bcc Cs, hcp Tl and rhombohedral Bi.", "Our list of phases has no other structure of this formula, so none was compared."], "values": {"formation_energy_eV_per_atom": -0.279, "energy_above_hull_meV_per_atom": 25, "cohesive_energy_eV_per_atom": 1.93, "band_gap_eV": 0.0, "states_at_fermi_level_per_eV_per_atom": 0.38, "unenhanced_sommerfeld_coefficient_mJ_per_K2_per_mol_of_atoms": 0.89, "density_g_per_cm3": 6.71, "volume_Å3_per_atom": 44.87, "magnetic_order": "none", "formation_energy_with_spin_orbit_eV_per_atom": -0.317, "band_gap_with_spin_orbit_eV": 0.0, "states_at_fermi_level_with_spin_orbit_per_eV_per_atom": 0.4, "dimensions_of_bonding": 3, "is_polar": false, "nearest_neighbours_Å": {"Tl–Bi": 3.16, "Tl–Tl": 3.25, "Cs–Tl": 3.92}, "neighbours": {"Cs": "6 Tl at 3.92 to 4.14 Å, 2 Bi at 4.08 and 4.11 Å and 3 Cs (2 at 4.60 and 1 at 4.62 Å)", "Tl1": "1 Bi at 3.16 Å, 4 Tl (2 at 3.25 and 2 at 3.28 Å) and 4 Cs (2 at 4.08 and 2 at 4.14 Å)", "Tl2": "3 Tl (1 at 3.25, 1 at 3.28 and 1 at 3.42 Å), 2 Bi at 3.27 and 3.29 Å and 4 Cs (2 at 3.92, 1 at 4.10 and 1 at 4.13 Å)", "Bi": "5 Tl (1 at 3.16, 2 at 3.27 and 2 at 3.29 Å) and 4 Cs (2 at 4.08 and 2 at 4.11 Å)"}, "lowest_mixture_of_other_formulas": [{"formula": "Cs2Tl2Bi", "space_group": "Cmce", "share_of_atoms": 0.625, "formation_energy_eV_per_atom": -0.363, "structure_is_from": "our own calculations"}, {"formula": "CsTl4", "space_group": "I4/mmm", "share_of_atoms": 0.208, "formation_energy_eV_per_atom": -0.121, "structure_is_from": "Alexandria"}, {"formula": "CsTl2Bi", "space_group": "P2_1/m", "share_of_atoms": 0.167, "formation_energy_eV_per_atom": -0.312, "structure_is_by_analogy": true}], "energy_above_that_mixture_meV_per_atom": 25}, "structure": {"cell": {"a": 15.106, "b": 8.135, "c": 9.195, "beta": 107.64}, "sites": [["Cs", "8f", 0.1606, 0.0052, 0.0813], ["Tl", "4e", 0, 0.3075, 0.25], ["Tl", "8f", 0.1188, 0.4964, 0.5584], ["Bi", "4e", 0, 0.6954, 0.25]], "relaxed_in": "r²SCAN", "before_relaxation": {"source": "a calculated one from the Alexandria database", "space_group": "C2/c", "cell": {"a": 15.693, "b": 8.192, "c": 8.901, "beta": 106.45}, "sites": [["Cs", "8f", 0.1611, 0.0024, 0.0806], ["Tl", "4e", 0, 0.3, 0.25], ["Tl", "8f", 0.1197, 0.4989, 0.5596], ["Bi", "4e", 0, 0.7008, 0.25]]}}, "notes_on_the_results": {"notes": ["The values with spin–orbit coupling rest on a further run, with no atom moved. All the others leave it out. In our tests on six compounds, our DFT code and VASP differed by 0.01 eV per atom on average in the coupling's effect on the formation energy. The coupling's change in the states at the Fermi level is only rough, above all near a band's edge, since its tetrahedra aren't corrected for the bands' curvature.", "No moments survive from a start with parallel spins."]}, "run_times": {"relaxation_and_ground_state": ["The learned potential PET-MAD, first guess at the structure, which DFT may not use (12 atoms): 13 s on 4 vCPUs (Intel Xeon).", "Our DFT code, r²SCAN single point, 3 runs (12 atoms): from 26 s (72 k-points, light settings) to 51 s (3×3×3 k-mesh, spin-polarised) on 4 vCPUs (Intel Xeon), summing to 2.0 min.", "Our DFT code, r²SCAN relaxation (12 atoms, 75 k-points, 8 steps): 4 s on one H100 GPU.", "Our DFT code, r²SCAN relaxation (12 atoms, 180 k-points, 5 steps): 2.8 min on 4 vCPUs (Intel Xeon Platinum 8259CL).", "Our DFT code, r²SCAN single point with band energies (12 atoms, 96 k-points, bands at 114 k-points): 3.2 min on 4 vCPUs (AMD EPYC 7R43).", "Our DFT code, r²SCAN single point with density of states (12 atoms, 48 k-points, 384-point k-mesh for the density of states): 24 s on 4 vCPUs (Intel Xeon 6975P-C).", "Our DFT code, r²SCAN+SOC single point with density of states (12 atoms, 48 k-points, 384-point k-mesh for the density of states): 5 s on one H100 GPU.", "Together these used 35 vCPU-minutes and 9 s of an H100."]}}